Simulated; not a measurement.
{"formula": "NdIr2", "space_group": "Fd-3m", "property": "relaxed structure and ground state", "method": {"name": "optB86b-vdW", "program": "VASP 6.6.1", "in_general": "The crystal is relaxed with density functional theory in VASP, a plane-wave PAW code, using optB86b-vdW, a nonlocal van der Waals functional, with spin. DFT starts from a learned potential's guess (PET-MAD or PET-OMat) where that lies near the starting structure, and from the starting structure too where the guess goes far. A few collinear magnetic orders are tried wherever a moment survives, and the relaxation keeps the starting symmetry unless such an order lowers it. All this is at 0 K, for perfectly ordered crystals, without zero-point energy, spin–orbit coupling or a Hubbard U. VASP gives the energies, forces and stresses, and our own optimiser moves the atoms and the cell, with the stress corrected for the finite cutoff.", "caveats": ["Holding 4f in the core can leave false steps in formation energy against La and Lu, which keep it in the valence. We haven't measured them in optB86b-vdW. A frozen 4f shell overstates the lanthanides' contraction. In our r²SCAN tests against measured cells, insulators' volumes were typically 2% too large with Pr or Nd and 1 to 2% too small with Dy to Tm, against 0.5% too large with Y, La or Lu.", "Our PAW files hold the 4f electrons of Nd in the core, as those of a trivalent ion, so its 4f moments and levels are left out unless a method treats that shell by name."]}, "notes": ["Nd is calculated as trivalent, with its 4f electrons held in the core, so their moment and levels are left out.", "Holding 4f in the core can leave false steps in formation energy against La and Lu, which keep it in the valence. We haven't measured them in optB86b-vdW. A frozen 4f shell overstates the lanthanides' contraction. In our r²SCAN tests against measured cells, insulators' volumes were typically 2% too large with Pr or Nd and 1 to 2% too small with Dy to Tm, against 0.5% too large with Y, La or Lu."], "structure": {"origin_choice": 2, "cell": {"a": 7.643}, "sites": [["Nd", "8a", 0.125, 0.125, 0.125], ["Ir", "16d", 0.5, 0.5, 0.5]], "relaxed_in": "optB86b-vdW", "starting_structure": "a measured one from the Crystallography Open Database", "before_relaxation": {"space_group": "Fd-3m", "origin_choice": 2, "cell": {"a": 7.605}, "sites": [["Nd", "8a", 0.125, 0.125, 0.125], ["Ir", "16d", 0.5, 0.5, 0.5]]}}, "values": {"volume_Å3_per_atom": 18.6, "density_g_per_cm3": 15.73, "formation_energy_eV_per_atom": -0.718, "band_gap_eV": 0.0, "magnetic_order_without_4f_moments": "none"}, "measured": ["Measured at an unlisted temperature: a = 7.605 Å (Lawrence et al., Physical Review B 29, 568, 1984; COD 1538594). The relaxed volume is 1.5% larger."], "notes_on_the_results": {"notes": ["Relaxed NdIr₂: space group Fd-3m, 6 atoms in the primitive cell, 18.60 Å³ per atom, 15.73 g/cm³", "Neighbours: Nd has 12 Ir at 3.17 Å and 4 Nd at 3.31 Å. Ir has 6 Ir at 2.70 Å and 6 Nd at 3.17 Å [icosahedron].", "Formation energy: −0.718 eV per atom, from double hcp Nd (space group P6_3/mmc) and fcc Ir (space group Fm-3m).", "Magnetism: no moments. No lower state came from starting with parallel spins. Nd's 4f moment is left out, since its 4f electrons are held in the core.", "Band gap (optB86b-vdW): none, so it is a metal. The density of states at the Fermi level, averaged over about 0.1 eV, is 0.42 per eV per atom."]}, "run_times": {"this_calculation": ["VASP, optB86b-vdW single point, 4 runs (6 atoms): from 25 s (432 k-points) to 65 s (6×6×6 k-mesh, spin-polarised, light settings) on 16 vCPUs (AMD EPYC), summing to 2.5 min.", "The learned potential PET-OMat, finite-difference Hessian to precondition DFT's relaxation (6 atoms): 10 s on 4 vCPUs (AMD EPYC).", "VASP, optB86b-vdW relaxation (6 atoms, 6×6×6 k-mesh, 3 steps): 76 s on 16 vCPUs (AMD EPYC).", "VASP, optB86b-vdW single point with band energies (6 atoms, 432 k-points, bands at 45 k-points): 64 s on 16 vCPUs (AMD EPYC).", "Together these used 78 vCPU-minutes."]}}